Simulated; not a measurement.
{"formula": "Zr2Sb", "space_group": "I4/mmm", "property": "phonon spectrum", "method": {"name": "harmonic phonons by finite displacements in r²SCAN", "program": "The DFT code for the forces and phonopy 4.13 for the interpolation, with our own scripts for the force constants and sums", "known_error": "In our tests on crystals that r²SCAN makes metals without moments, the entropy at 298 K was typically 2% from the measured one and at worst 13% too low (13 crystals), the highest optical frequency at Γ, without any longitudinal shift, typically 4% and at worst 14% (14), and the zone's boundary wasn't tested."}, "notes": ["The force constants are from frozen waves at 4 distinct wavevectors, on a superlattice that is at least 8 Å across. The softest waves were calculated again with more k-points.", "The electrons are smeared by 0.15 eV, which weakens any anomaly that comes from the Fermi surface.", "On a superlattice under 10 Å across the displacements may be off by 5% or more, since it has few of the long waves on which they rest.", "The sums over the modes are given whether or not the crystal survives to each temperature, and leave out anharmonicity, thermal expansion and the electrons' part.", "The k-points can move a metal's low modes far: in our tests a denser mesh raised one by half in one metal, and made a large imaginary one real in another.", "An instability that the Fermi surface causes between the calculated wavevectors could be missed, as could a weak one to a uniform strain.", "The Debye temperature is that of a Debye spectrum with the same mean frequency, and can lie far from the usual one, which rests on the sound waves.", "The dispersion's lines are in the reciprocal axes of the conventional cell, and run from Γ up to the wave that doubles the primitive cell. A point with * is interpolated, which is least sure for the lowest branches, and can make a real mode imaginary. On a superlattice under 10 Å across, a low mode with * can be off by half or more, as one was in our test of HfVGe.", "Wavevectors q are in the reciprocal axes of the conventional cell.", "The values leave out spin–orbit coupling."], "values": {"has_imaginary_modes": false, "highest_frequency_cm-1": 263, "optical_frequencies_at_gamma_cm-1": [77, 77, 129, 129, 131, 162, 163, 177, 177, 178, 192, 192, 206, 263, 263], "frequencies_at_zone_boundary_cm-1": {"q = (0, 0, 1)": [23, 23, 72, 72, 93, 104, 122, 122, 152, 169, 178, 178, 191, 194, 194, 202, 262, 262], "q = (1/2, 1/2, 0)": [32, 66, 79, 80, 90, 123, 125, 126, 165, 168, 180, 182, 187, 196, 197, 203, 240, 258], "q = (1/2, 0, 1/2)": [89, 91, 119, 126, 131, 133, 138, 140, 146, 147, 153, 159, 161, 176, 193, 197, 206, 206]}, "dispersion_cm-1": {"(ζ, 0, 0)": {"ζ = 0": [0, 0, 0, 77, 77, 129, 129, 131, 162, 163, 177, 177, 178, 192, 192, 206, 263, 263], "ζ = 1/4*": [54, 60, 85, 95, 99, 108, 135, 144, 152, 163, 167, 172, 175, 191, 191, 205, 235, 236], "ζ = 1/2*": [88, 92, 119, 126, 131, 133, 139, 140, 147, 147, 152, 157, 161, 177, 194, 197, 204, 207], "ζ = 3/4*": [62, 71, 76, 96, 100, 124, 127, 136, 151, 165, 167, 175, 177, 185, 188, 208, 235, 236], "ζ = 1": [23, 23, 72, 72, 93, 104, 122, 122, 152, 169, 178, 178, 191, 194, 194, 202, 262, 262]}, "(ζ, ζ, 0)": {"ζ = 0": [0, 0, 0, 77, 77, 129, 129, 131, 162, 163, 177, 177, 178, 192, 192, 206, 263, 263], "ζ = 1/8*": [21, 40, 71, 74, 100, 118, 122, 148, 156, 160, 173, 177, 183, 187, 190, 205, 242, 256], "ζ = 1/4*": [38, 68, 81, 99, 115, 127, 132, 143, 144, 161, 176, 179, 181, 192, 192, 201, 202, 248], "ζ = 3/8*": [51, 66, 88, 98, 98, 113, 122, 135, 162, 164, 171, 185, 188, 196, 196, 196, 225, 251], "ζ = 1/2": [32, 66, 79, 80, 90, 123, 125, 126, 165, 168, 180, 182, 187, 196, 197, 203, 240, 258]}, "(0, 0, ζ)": {"ζ = 0": [0, 0, 0, 77, 77, 129, 129, 131, 162, 163, 177, 177, 178, 192, 192, 206, 263, 263], "ζ = 1/4*": [8, 8, 27, 76, 76, 128, 128, 131, 159, 163, 177, 177, 181, 192, 192, 205, 263, 263], "ζ = 1/2*": [16, 16, 53, 75, 75, 126, 126, 127, 153, 165, 177, 177, 186, 193, 193, 204, 262, 262], "ζ = 3/4*": [21, 21, 73, 73, 76, 117, 124, 124, 152, 168, 177, 177, 190, 193, 193, 203, 262, 262], "ζ = 1": [23, 23, 72, 72, 93, 104, 122, 122, 152, 169, 178, 178, 191, 194, 194, 202, 262, 262]}}, "density_of_states": {"bin_width_cm-1": 20, "percent_of_modes": [0, 2, 3, 5, 11, 9, 10, 13, 16, 16, 8, 3, 4, 0]}, "mean_frequency_cm-1": 149, "mean_frequency_by_element_cm-1": {"Zr": 152, "Sb": 143}, "debye_temperature_of_the_mean_frequency_K": 286, "widest_gap_cm-1": 0, "zero_point_energy_meV_per_atom": 27.7, "vibrational_free_energy_meV_per_atom": {"50 K": 27, "100 K": 23, "200 K": 2, "298 K": -30, "600 K": -171, "1000 K": -417}, "vibrational_entropy_J_per_K_mol_atoms": {"50 K": 3.7, "100 K": 12.4, "200 K": 26.4, "298 K": 35.7, "600 K": 52.7, "1000 K": 65.3}, "isochoric_heat_capacity_J_per_K_mol_atoms": {"50 K": 7.8, "100 K": 17.1, "200 K": 22.5, "298 K": 23.8, "600 K": 24.6, "1000 K": 24.8}, "isochoric_specific_heat_at_298_K_J_per_g_K": 0.235, "mean_on_site_force_constant_N_per_m": {"Zr": 139, "Sb": 165}, "rms_displacement_along_one_axis_at_298_K_Å": {"Zr": 0.089, "Sb": 0.079}, "rms_displacement_along_one_axis_at_0_K_Å": {"Zr": 0.039, "Sb": 0.034}, "rms_displacement_by_axis_at_298_K_Å": {"Zr": {"c": 0.07, "perpendicular to c": 0.097}, "Sb": {"c": 0.067, "perpendicular to c": 0.084}}}, "structure": {"cell": {"a": 4.134, "c": 15.932}, "sites": [["Zr", "4c", 0, 0.5, 0], ["Zr", "4e", 0, 0, 0.177], ["Sb", "4e", 0, 0, 0.3615]], "relaxed_in": "r²SCAN", "starting_structure": "a calculated one from the Materials Project"}, "ground_state": {"method": "r²SCAN", "program": "dft", "energy_above_hull_meV_per_atom": 0, "magnetic_order": "none"}, "notes_on_the_results": {"notes": ["The zone's boundary is listed only where a wave doubles the cell. The softest mode there has 64% of its kinetic energy on Zr and 36% on Sb, and moves the atoms mostly perpendicular to c. Zr moves furthest.", "The spectrum has no gap wider than 6 cm⁻¹."]}, "run_times": {"this_property": ["r²SCAN single point, 2 runs (6 atoms): 13 s (800 k-points) and 25 s (1,568 k-points) on 4 vCPUs (Intel Xeon).", "r²SCAN single point, 22 runs: from 17 s (6 atoms, 800 k-points) to 3.0 min (12 atoms, 784 k-points) on 16 vCPUs (Intel Xeon), summing to 20 min.", "phonopy, phonon spectrum and thermal properties from given force constants (6 atoms): 1 s on 4 vCPUs (AMD EPYC).", "phonopy, phonon density of states from given force constants (6 atoms): 1 s on 4 vCPUs (AMD EPYC).", "phonopy, phonon dispersion from given force constants (6 atoms): 1 s on 4 vCPUs (AMD EPYC).", "Together these used 5.3 vCPU-hours."]}}